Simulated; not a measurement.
{"fragment": "Ti(CH3NCH2)(N(CH3)2)", "formula": "TiC4H11N2", "face": "C54-TiSi₂(131)", "about": "Part of a network of reactions for the thermal atomic layer deposition of TiSi2 on itself. The slab was cut from the crystal at rev-vdW-DF2's lattice (a = 4.805, b = 8.267, c = 8.541 Å), and is 7.5 Å thick, with its lowest 50% of atoms held and Si and Ti outermost. In rev-vdW-DF2 its surface energy is 10% above that of the lowest face that was tried, (111), at chemical potentials midway between those of the film's equilibria with its two neighbouring solids. In rev-vdW-DF2's tests of this slab with Cl, CO and an adatom, a finer k-mesh than the energies' moved an energy of adsorption by up to 0.01 eV (0.8%), a wider cell (where the site was the same) by 0.008 eV (0.5%), and more held layers by 0.01 eV (0.7%), where the percentages are of those energies' mean size. By rev-vdW-DF2's static energies this ending would take up more Si even at the film's Si-poor limit, so a lone fragment here binds to a face that would probably be partly covered. The film is taken to be this form of the crystal, though it may grow in another, or be amorphous.", "method": "Plane-wave PAW DFT. rev-vdW-DF2 made the structures and vibrations, from starts that learned potentials proposed, and r²SCAN+rVV10, optB88-vdW and RPBE are single points on those structures. optB88-vdW is close kin to rev-vdW-DF2, so their agreement shows little, and RPBE has no dispersion, so it binds large fragments too weakly. A star marks what is adsorbed. Each fragment is alone in its cell on a clean face, where a film that grows is crowded and rough. Energies are electronic, with no zero-point energy unless they say so. The slab is Ti24Si48, with its lowest 36 atoms held, in a cell of 1.11 nm² by 25 Å, with a dipole correction. Its k-mesh is 2×2 shifted for structures and 3×3 shifted for energies, which are extrapolated from a Gaussian smearing of 0.2 eV. Each energy had a search for lower electronic states. rev-vdW-DF2's also tested for a magnet, and the other methods have spin only where it found one. Free molecules and solids were relaxed in rev-vdW-DF2 too, in cells and meshes of their own, and each method has one cutoff for them and the slab. Atoms count as bonded within 1.22 times the sum of their covalent radii plus 0.1 Å, and hollows of different stacking aren't told apart. Wavenumbers are with the slab held still, so by the reduced mass the stretch of a bond to one of its atoms is too low, by up to about half where that atom is much the lighter.", "search": "The learned potential PET-MAD relaxed 112 starts, which were made by docking it at random sites. It then tried 96 changes to the lowest. Another learned potential relaxed 144 more starts. DFT relaxed 5 of the proposed structures.", "known_errors": ["Against 9 binding energies of H, O and small molecules on Ru, Rh and Ir, derived from measurements, the mean absolute error was 0.33 eV (29% of the mean size) in rev-vdW-DF2, 0.49 (43%) in r²SCAN+rVV10, 0.33 (29%) in optB88-vdW and 0.29 (25%) in RPBE. In rev-vdW-DF2, all of them were too strong. RPBE's error is mostly that of NH₃ and two alkanes, which it binds too weakly or not at all. In rev-vdW-DF2, 7 differences between them of over 0.2 eV (0.61 on average) were 25% off, and 100% had the right sign. So rev-vdW-DF2 missed our pass mark (0.2 eV and 25%, with differences under 50% off and 85% right in sign). Trends between faces are barely tested. No measured case had a halogen, a precursor or a large ligand, or was on Mo or a compound.", "In all 26 whole reactions that were checked against tabulated enthalpies (of metal halides, carbonyls and RuO₄), all four methods put the way from the gaseous precursor to the film too far uphill, by a mean 1.6 to 1.9 eV a molecule (47% to 57% of the mean size). Their spread doesn't show this error, and how it's shared among the steps is unknown.", "A random 75 early fragments were searched again, about three times as hard and from another seed. In rev-vdW-DF2 that found a state over 0.1 eV lower (3% of a mean formation energy) in 6 of them, by at most 0.8 eV. The larger ones among them had had about 50 to 65 starts on PET-MAD, where later ones have 112."], "formation_energy_eV": {"reaction": "Ti(solid) + 4 CH4(g) + 2 NH3(g) → Ti(CH3NCH2)(N(CH3)2)* + 5.5 H2(g)", "rev-vdW-DF2": 0.3, "r²SCAN+rVV10": 0.55, "optB88-vdW": 0.08, "RPBE": 2.46, "range": "2.38 eV, 281% of their mean size (0.47 eV without RPBE)", "signs": "agree"}, "in_rev-vdW-DF2": {"bonded": "Ti to 3 Si and 2 Ti; N to 1 Ti (×2)", "bonds_to_the_slab_Å": {"Ti1–Si(s)": [2.58, 2.6, 2.79], "Ti1–Ti(s)": [2.93, 2.97], "N5–Ti(s)": [2.05], "N14–Ti(s)": [2.15]}, "own_bonds_Å": {"Ti1–C2": 2.12, "Ti1–N5": 2.14, "C2–N5": 1.43, "N5–C6": 1.48, "Ti1–N14": 2.07, "C10–N14": 1.48, "N14–C15": 1.48}, "bader_charge_e": 0.0, "bader_charges_e": {"Ti1": 1.48, "C2": -0.01, "N5": -1.2, "C6": 0.29, "C10": 0.29, "N14": -1.19, "C15": 0.27}, "work_function_eV": {"clean": 4.38, "with_it": 3.64}, "d_band_centre_of_the_bonded_atoms_when_clean_eV": 0.95, "largest_move_of_a_slab_atom_Å": 0.19, "wavenumbers_cm-1": "57 79 91 95 112 145 163 180 188 207 211 231 235 264 282 347 387 471 483 498 534 823 873 930 1020 1047 1059 1079 1087 1114 1138 1192 1197 1383 1385 1406 1407 1413 1423 1429 1438 1439 1452 2862 2875 2879 2920 2927 2932 2937 2948 2995 2999 3012", "poses_and_their_eV_above_it_on_the_structures_mesh": [["Ti to 3 Si and 2 Ti; N to 1 Ti (×2)", 0.0], ["Ti to 3 Si and 2 Ti; N to 1 Ti (×2)", 0.03], ["Ti to 3 Si and 2 Ti; C to 1 Ti; H to 1 Ti; N to 1 Ti", 0.08]], "structure_Å": "Ti1 0.00 0.00 1.56; C2 -1.71 -0.48 2.71; H3 -2.68 -0.10 2.37; H4 -1.61 -0.48 3.81; N5 -1.24 -1.67 2.08; C6 -0.74 -2.69 3.02; H7 -0.17 -3.47 2.50; H8 -1.60 -3.16 3.54; H9 -0.09 -2.24 3.80; C10 2.09 1.83 2.95; H11 1.65 2.70 2.43; H12 3.16 2.02 3.11; H13 1.61 1.73 3.94; N14 1.89 0.60 2.14; C15 2.44 -0.56 2.87; H16 2.18 -1.50 2.35; H17 3.55 -0.53 2.91; H18 2.06 -0.60 3.91; Si(s) 0.89 -1.04 -0.65; Si(s) -1.83 0.20 -0.53; Si(s) -0.24 2.08 0.05; Ti(s) 2.40 0.93 0.08; Ti(s) -1.25 -2.21 0.10"}, "run_times": ["a search for a fragment's poses with the learned potential PET-MAD (90 atoms): 1,058 s on 16 vCPUs (Intel Xeon).", "relaxations with a learned potential, and not DFT (90 atoms): 34 s on one shared H100.", "rev-vdW-DF2 relaxation of a slab, 6 runs (72 to 90 atoms): 31 to 341 s each on 16 vCPUs (AMD EPYC, Intel Xeon).", "rev-vdW-DF2 single point on a slab, with a search for lower electronic states, 3 runs (72 to 90 atoms): 14 to 344 s each on 16 vCPUs (AMD EPYC).", "r²SCAN+rVV10 single point on a slab, with a search for lower electronic states, 2 runs (72 to 90 atoms): 104 to 141 s each on 16 vCPUs (AMD EPYC).", "optB88-vdW single point on a slab, with a search for lower electronic states, 2 runs (72 to 90 atoms): 31 to 36 s each on 16 vCPUs (AMD EPYC).", "RPBE single point on a slab, with a search for lower electronic states, 2 runs (72 to 90 atoms): 34 to 40 s each on 16 vCPUs (AMD EPYC, Intel Xeon).", "rev-vdW-DF2 force constants of an adsorbate by finite differences in the DFT code, 3 runs (90 atoms): 375 to 864 s each on 16 vCPUs (AMD EPYC, Intel Xeon)."]}